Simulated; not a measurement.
{"formula": "Pd3SnTe", "space_group": "Pmc2_1", "property": "electric field gradients and quadrupole couplings", "method": {"name": "r²SCAN", "program": "our DFT code", "known_error": "In our tests on 74 crystals, 83 quadrupole couplings of various elements lay typically 10% from the measured ones, and within 25% four times in five, though small ones can be far off."}, "notes": ["The gradients are for atoms at rest. Vzz is the tensor's principal value of largest size. A coupling is the size of eQVzz/h, for the isotope's tabulated quadrupole moment Q (Stone, IAEA, INDC(NDS)-0833, 2021). A site's number counts its element's sites in the structure's order.", "Spin–orbit coupling is left out, which can move the gradients at and beside Sn and Te. In our tests it moved some heavy elements' by next to nothing, and Bi's in Bi₂Se₃ by over half."], "caution": "Some of these results are doubtful; see the notes after them.", "values": {"sites": {"Pd1": {"Vzz_1e21_V_per_m2": 4.1, "asymmetry": 0.81, "Vzz_axis": "along a", "isotope": "105Pd", "quadrupole_coupling_size_MHz": 65.5, "highest_NQR_line_MHz": 17.9}, "Pd2": {"Vzz_1e21_V_per_m2": -3.43, "asymmetry": 0.05, "Vzz_axis": "towards a neighbouring Pd", "isotope": "105Pd", "quadrupole_coupling_size_MHz": 54.7, "highest_NQR_line_MHz": 16.4}, "Pd3": {"Vzz_1e21_V_per_m2": -4.49, "asymmetry": 0.43, "Vzz_axis": "along a", "isotope": "105Pd", "quadrupole_coupling_size_MHz": 71.7, "highest_NQR_line_MHz": 20.8}, "Sn": {"Vzz_1e21_V_per_m2": 14.5, "asymmetry": 0.32}, "Te": {"Vzz_1e21_V_per_m2": -18.8, "asymmetry": 0.67}}}, "structure": {"cell": {"a": 4.399, "b": 8.303, "c": 5.528}, "sites": [["Pd", "2a", 0, 0.0485, 0], ["Pd", "2a", 0, 0.2935, 0.3814], ["Pd", "2b", 0.5, 0.2052, 0.7396], ["Sn", "2b", 0.5, 0.125, 0.2667], ["Te", "2a", 0, 0.3693, 0.8621]], "relaxed_in": "r²SCAN", "starting_structure": "a calculated one from the Alexandria database"}, "ground_state": {"method": "r²SCAN", "program": "our DFT code", "energy_above_hull_meV_per_atom": 91, "magnetic_order": "none"}, "notes_on_the_results": {"notes": ["By Löwdin's projections, Pd1's d orbitals hold 9.40 electrons, and dxy + dx²−y² − (dxz + dyz)/2 − dz² is +0.04, with z along the axis of Vzz; Pd2's d orbitals hold 9.37 electrons, and dxy + dx²−y² − (dxz + dyz)/2 − dz² is −0.07, with z along the axis of Vzz; Pd3's d orbitals hold 9.36 electrons, and dxy + dx²−y² − (dxz + dyz)/2 − dz² is +0.01, with z along the axis of Vzz. These counts move charge from anions to cations, so they compare only between sites with like neighbours, and to about 0.03 electron. A positive imbalance makes Vzz more positive, but uneven p orbitals, which aren't counted, often outweigh it.", "The gradient at Pd1, Pd2 and Pd3 is what is left of large parts that cancel. In our repeats of gradients over 0.3 × 10²¹ V/m² that passed our other checks, our DFT code's and VASP's sizes differed by over a quarter at 3 of 36 sites of Pd and 12 of 55 of Pt.", "At Sn and Te, a coarser mesh of k-points may change the gradient by up to a quarter, or by 0.04 × 10²¹ V/m² where it is small.", "Where the asymmetry is near 1, Vzz's sign and axis say little."]}, "run_times": {"this_property": ["Our DFT code, r²SCAN single point with electric field gradients, 2 runs (10 atoms): 34 s (972 k-points) and 55 s (1,960 k-points) on 16 vCPUs (Intel Xeon).", "Our DFT code, r²SCAN single point (10 atoms, 450 k-points): 1.7 min on 4 vCPUs (Intel Xeon).", "Together these used 30 vCPU-minutes."]}}